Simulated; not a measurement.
{"formula": "GdSF", "space_group": "P4/nmm", "property": "Mössbauer parameters", "of": {"nucleus": "155Gd"}, "method": {"name": "r²SCAN", "program": "dft", "known_error": "In our tests its isomer shifts missed 17 measured ones by 0.02 mm/s on average, of a range of 0.7."}, "notes": ["The parameters are for atoms at rest. Velocities are for the γ ray of 86.5 keV. The coupling is eQVzz, for the ground level's tabulated quadrupole moment Q of +1270 mb (Stone, IAEA, INDC(NDS)-0833, 2021).", "The isomer shift is against a source in SmPd₃, from the density at the nucleus by a straight line that is fitted to the measured shifts of 17 sites. Thirteen of those sites are in closely related silicides, and none is in an oxide. In our tests on three metals, Vzz was 0.4 to 1.6 times the measured one.", "Spin–orbit coupling is left out, which can move the gradients at and beside Gd. In our tests it moved some heavy elements' by next to nothing, and Bi's in Bi₂Se₃ by over half.", "The gradients are those of the magnetic state, whose order, uneven filling of the orbitals or slight distortion can give a site a gradient or an asymmetry that the structure's symmetry forbids.", "The remaining notes are on the crystal's structure and ground state.", "The gap in r²SCAN is typically 20 to 30% too narrow, by our tests.", "r²SCAN can choose the wrong magnetic order, or give one to a crystal that really has none."], "structure": {"origin_choice": 2, "cell": {"a": 3.836, "c": 6.859}, "sites": [["Gd", "2c", 0.25, 0.25, 0.2287], ["S", "2c", 0.25, 0.25, 0.6465], ["F", "2a", 0.75, 0.25, 0]], "relaxed_in": "r²SCAN", "starting_structure": "a measured one from the Crystallography Open Database"}, "values": {"sites": {"Gd": {"isomer_shift_mm_per_s": 0.61, "quadrupole_coupling_mm_per_s": 1.5, "Vzz_1e21_V_per_m2": 3.41, "asymmetry": 0.01, "Vzz_axis": "along c"}}}, "ground_state": {"method": "r²SCAN", "program": "dft", "energy_above_hull_meV_per_atom": 0, "magnetic_order": "antiferromagnetic"}, "notes_on_the_results": {"notes": ["No hyperfine field is given, since in our tests at Eu and Gd its contact part was 3 to 8 times the whole measured field."]}, "run_times": {"this_property": ["r²SCAN single point with electric field gradients (12 atoms, 250 k-points, spin-polarised): 19 s on 16 vCPUs (AMD EPYC)."]}}